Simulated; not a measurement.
{"formula": "Ta2Al", "space_group": "P4_2/mnm", "property": "electric field gradients and quadrupole couplings", "method": {"name": "r²SCAN", "program": "dft", "known_error": "In our tests on 74 crystals, 83 quadrupole couplings of various elements lay typically 10% from the measured ones, and within 25% four times in five, though small ones can be far off."}, "notes": ["The gradients are for atoms at rest. Vzz is the tensor's principal value of largest size. A coupling is the size of eQVzz/h, for the isotope's tabulated quadrupole moment Q (Stone, IAEA, INDC(NDS)-0833, 2021). A site's number counts its element's sites in the structure's order.", "Spin–orbit coupling is left out, which can move the gradients at and beside Ta. In our tests it moved some heavy elements' by next to nothing, and Bi's in Bi₂Se₃ by over half."], "caution": "Some of these results are doubtful; see the notes after them.", "values": {"sites": {"Ta1": {"Vzz_1e21_V_per_m2": 20.6, "asymmetry": 0.03, "isotope": "181Ta", "quadrupole_coupling_size_MHz": 1580, "highest_NQR_line_MHz": 338}, "Ta2": {"Vzz_1e21_V_per_m2": 8.99, "asymmetry": 0.91, "isotope": "181Ta", "quadrupole_coupling_size_MHz": 689, "highest_NQR_line_MHz": 135}, "Ta3": {"Vzz_1e21_V_per_m2": 18.5, "asymmetry": 0.91, "isotope": "181Ta", "quadrupole_coupling_size_MHz": 1416, "highest_NQR_line_MHz": 277}, "Al1": {"Vzz_1e21_V_per_m2": 1.95, "asymmetry": 0.22, "Vzz_axis": "at right angles to c", "isotope": "27Al", "quadrupole_coupling_size_MHz": 6.92, "highest_NQR_line_MHz": 2.06}, "Al2": {"Vzz_1e21_V_per_m2": 0.72, "asymmetry": 0.49, "Vzz_axis": "at right angles to c", "isotope": "27Al", "quadrupole_coupling_size_MHz": 2.55, "highest_NQR_line_MHz": 0.734}}}, "structure": {"cell": {"a": 9.904, "c": 5.188}, "sites": [["Ta", "4f", 0.3978, 0.3978, 0], ["Ta", "8i", 0.1291, 0.4644, 0], ["Ta", "8j", 0.1814, 0.1814, 0.2518], ["Al", "2a", 0, 0, 0], ["Al", "8i", 0.0664, 0.7377, 0]], "relaxed_in": "r²SCAN", "starting_structure": "a calculated one from the Materials Project"}, "ground_state": {"method": "r²SCAN", "program": "dft", "energy_above_hull_meV_per_atom": 0, "magnetic_order": "none"}, "notes_on_the_results": {"notes": ["By Löwdin's projections, Al1's p orbital along the axis of Vzz holds 0.71 electrons, and the two across it 0.89 each on average; Al2's p orbital along the axis of Vzz holds 0.78 electrons, and the two across it 0.88 each on average. These counts move charge from anions to cations, so they compare only between sites with like neighbours, and to about 0.03 electron. So small an imbalance says little about the gradient.", "At Ta1, Ta2 and Ta3, a coarser mesh of k-points may change the gradient by up to a quarter, or by 0.04 × 10²¹ V/m² where it is small.", "Where the asymmetry is near 1, Vzz's sign and axis say little.", "The remaining notes are on the crystal's structure and ground state.", "Learned potentials relaxed some other structures of this formula and put them higher, and DFT didn't calculate them, so one may still be lower."]}, "run_times": {"this_property": ["r²SCAN single point with electric field gradients, 2 runs (30 atoms): 7 s (108 k-points) and 11 s (192 k-points) on 16 vCPUs (AMD EPYC).", "r²SCAN single point (30 atoms, 180 k-points): 30 s on 16 vCPUs (Intel Xeon).", "Together these used 13 vCPU-minutes."]}}